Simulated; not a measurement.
{"formula": "La5Ru2Bi", "space_group": "I4/mcm", "property": "orbital make-up of the electronic states", "method": {"name": "r²SCAN, with Löwdin's projections of the states", "program": "our DFT code", "known_error": "In our tests on 61 crystals, our DFT code and VASP agreed within 0.05 eV on a centre and 1 point on a share nine times in ten, but another choice of orbitals often changes a share by 10 to 60% of itself, and typically moves a centre by 0.1 eV, or by 0.3 for an early metal's d and 0.7 for a metal's p."}, "notes": ["Our DFT code projects the states on free atoms' orbitals, made orthogonal by Löwdin's method, and our own script averages over energy, so counts and shares are approximate.", "A shell's centre is the mean energy of the middle 80% of its filled states, over all its element's atoms, and its marks are the means around their 10% and 90% points. Its count includes its share of the bonds, so a formally empty shell has one too.", "Energies are from the Fermi level, and states are counted down to −12 eV, or −17 for La 5d, Bi 6s and Bi 6p. A shell may have gaps between its marks, so its centre is a mean and needn't be a level. Weight in a distant band can pull a mark far out, and the centre too.", "Densities of states are of both spins, and are converged to about 5%, except beside narrow peaks and in dips. Those at the Fermi level are averaged over about 0.1 eV, so beside a steep edge they take in its tail.", "The rest of the states lies in shells that aren't named, such as most elements' outer s, or in no orbital, as between the atoms. Most metals' empty p shells aren't projected on, so their neighbours' counts and shares take in part of that weight.", "The d shell of La is wide enough to take in part of the neighbours' states, so its weight in the filled states and at the Fermi level can be too high.", "The f shell of La is empty in the free atom, so its count is mixed in from other states, and its weight in the filled states and at the Fermi level depends much on the projection.", "These states are calculated without spin–orbit coupling, which would split Bi 6p."], "caution": "The crystal's structure or ground state is in some doubt; see the notes after the results.", "structure": {"cell": {"a": 8.301, "c": 14.064}, "sites": [["La", "4c", 0, 0, 0], ["La", "16l", 0.1546, 0.6546, 0.1302], ["Ru", "8h", 0.3049, 0.8049, 0], ["Bi", "4a", 0, 0, 0.25]], "relaxed_in": "r²SCAN", "starting_structure": "a calculated one from the Alexandria database"}, "values": {"filled_shells": {"La 5d": {"electrons_per_atom": 2.1, "centre_eV": -2.04, "lower_mark_eV": -3.2, "upper_mark_eV": -0.3}, "La 4f": {"electrons_per_atom": 0.2, "centre_eV": -1.86, "lower_mark_eV": -2.9, "upper_mark_eV": -0.3}, "Ru 4d": {"electrons_per_atom": 7.3, "centre_eV": -2.29, "lower_mark_eV": -3.0, "upper_mark_eV": -1.5}, "Bi 6s": {"electrons_per_atom": 1.6, "centre_eV": -10.93, "lower_mark_eV": -11.0, "upper_mark_eV": -10.7}, "Bi 6p": {"electrons_per_atom": 3.7, "centre_eV": -2.49, "lower_mark_eV": -3.3, "upper_mark_eV": -1.5}}, "states_at_the_fermi_level_per_eV_per_atom": 0.79, "mean_states_per_eV_per_atom_in_ranges_from_the_fermi_level": {"−1.5 to 0 eV": 0.5, "−0.3 to 0 eV": 0.85, "0 to 0.3 eV": 0.92, "0 to 1.5 eV": 1.19}, "shares_at_the_fermi_level_percent": {"La 5d": 65, "Ru 4d": 10, "La 4f": 6, "Bi 6p": 3, "the rest": 16}, "states_at_the_fermi_level_per_eV_per_atom_of_its_element": {"La 5d": 0.82, "La 4f": 0.08, "Ru 4d": 0.31, "Bi 6s": 0.017, "Bi 6p": 0.16}}, "ground_state": {"method": "r²SCAN", "program": "our DFT code", "energy_above_hull_meV_per_atom": 46, "magnetic_order": "none"}, "notes_on_the_results": {"notes": ["Within 1.5 eV of the Fermi level the density of states, per eV and atom and averaged over about 0.1 eV, is highest (1.56) at +1.25 eV. Within 1.5 eV of the Fermi level it is lowest (0.13) at −0.95 eV.", "The remaining notes are on the crystal's structure and ground state.", "The crystal's relaxation moved far from the starting structure."]}, "run_times": {"this_property": ["Our DFT code, r²SCAN single point with density of states (16 atoms, 5×5×5 k-mesh, 10×10×10 k-mesh for the density of states): 79 s on 16 vCPUs (AMD EPYC)."]}}